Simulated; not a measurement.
{"formula": "LaPdO3", "space_group": "Pnma", "property": "electric field gradients and quadrupole couplings", "method": {"name": "r²SCAN", "program": "dft", "known_error": "In our tests on 74 crystals, 83 quadrupole couplings of various elements lay typically 10% from the measured ones, and within 25% four times in five, though small ones can be far off."}, "notes": ["The gradients are for atoms at rest. Vzz is the tensor's principal value of largest size. A coupling is the size of eQVzz/h, for the isotope's tabulated quadrupole moment Q (Stone, IAEA, INDC(NDS)-0833, 2021). A site's number counts its element's sites in the structure's order."], "caution": "Some of these results are doubtful; see the notes after them.", "structure": {"cell": {"a": 5.919, "b": 7.805, "c": 5.632}, "sites": [["La", "4c", 0.0633, 0.25, 0.4833], ["Pd", "4a", 0, 0, 0], ["O", "4c", 0.467, 0.25, 0.6017], ["O", "8d", 0.2031, 0.5482, 0.6996]], "relaxed_in": "r²SCAN", "starting_structure": "a measured one from the Crystallography Open Database"}, "values": {"sites": {"La": {"Vzz_1e21_V_per_m2": -9.87, "asymmetry": 0.24, "Vzz_axis": "at 65° to its shortest bond (to O)", "isotope": "139La", "quadrupole_coupling_size_MHz": 49.1, "highest_NQR_line_MHz": 10.5}, "Pd": {"Vzz_1e21_V_per_m2": null}, "O1": {"Vzz_1e21_V_per_m2": 12.9, "asymmetry": 0.37, "isotope": "17O", "quadrupole_coupling_size_MHz": 8.01, "highest_NQR_line_MHz": 2.34}, "O2": {"Vzz_1e21_V_per_m2": 14.5, "asymmetry": 0.03, "isotope": "17O", "quadrupole_coupling_size_MHz": 8.96, "highest_NQR_line_MHz": 2.69}}}, "ground_state": {"method": "r²SCAN", "program": "dft", "energy_above_hull_meV_per_atom": 41, "magnetic_order": "none"}, "notes_on_the_results": {"notes": ["In 10²¹ V/m², Vzz comes out as +3.66 (asymmetry 0.44) at Pd. That isn't given as a value, since it's what is left of large parts that cancel, on which our codes have disagreed.", "At O1 and O2, a coarser mesh of k-points may change the gradient by up to a quarter, or by 0.04 × 10²¹ V/m² where it is small."]}, "run_times": {"this_property": ["r²SCAN single point with electric field gradients, 2 runs (20 atoms): 12 s (350 k-points) and 17 s (756 k-points) on 16 vCPUs (AMD EPYC)."]}}